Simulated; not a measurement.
{"title": "A matched pair for the selective deposition of Mo: Mo(PhEt)₂, with no inhibitor, on oxidised Mo and on SiO₂", "precursor": "Mo(PhEt)₂ [bis(ethylbenzene)molybdenum]", "co-reactant": "H₂ [hydrogen]", "series": ["Selective deposition: Mo(PhEt)₂ [bis(ethylbenzene)molybdenum], with no inhibitor, on two surfaces. The first is each member in turn, and the second is amorphous SiO₂ with 4.1 OH per nm²", "Selective deposition: each precursor, with no inhibitor, on two surfaces. The first is amorphous MoO₃ with 4.1 OH per nm² (a model of molybdenum's native oxide), and the second is amorphous SiO₂ with 4.1 OH per nm²"], "method": "Plane-wave PAW DFT, on periodic slabs. Learned potentials quenched any glass and proposed the poses and paths, and r²SCAN+rVV10 refined the lowest, so it gives the structures, bond lengths and charges. The other functionals' energies are single points on those structures, with hybrids only where the slab has a gap. A lower pose or path may exist, and only a few sorts of first reaction were searched.", "known_errors": "Such calculations failed our test of whether they predict a measured selectivity. A kinetic rule, which we fixed beforehand, turned their energies into a call of growth on one surface, on the other, or with no selectivity. It was right for 22 of 50 published cases (44%), where always saying “no selectivity” is right for 25. Of the 25 selective cases it got 6 and had 3 backwards, and it called 9 of the other 25 selective. Where all the functionals agreed it was right for 19 of 38. On 24 further cases it got 11, as does that same guess. This tests the slabs, the energies and that rule together, and says nothing of any one energy's accuracy. The simpler comparisons of rates that are given here weren't tested themselves, and neither they nor the methods' agreement should be read as a forecast of whether or where a film grows. Each surface is one small, ideal patch, which is taken to stay as it is. A rate is that of the most reactive site that was found, however scarce, so a face with few such sites can seem as reactive as one with many. Steps, grain boundaries, dirt, later reactions, the precursor's decomposition in the gas and the growth of nuclei are left out, so a ratio of first steps' rates isn't a film's selectivity. This method's transition states missed our check against measurements: r²SCAN+rVV10 put 18 of 19, mostly of small molecules on silicon and metals, lower against the gas than experiments do, and was off by 0.38 eV on average (76% of their mean size, or 3.7 decades in a rate at 250 °C), and rev-vdW-DF2 by 0.30 eV (59%). A second check judged r²SCAN+rVV10's mean errors by pass marks that we fixed beforehand. Its measurements are mostly of small molecules, and its desorptions mostly of weakly bound ones, near 200 K. The 55 free-energy barriers to desorption from metals were 22% off, mostly too high, which passes, but is no better than guessing one value for all (rev-vdW-DF2 was 30% off, mostly too low, and misses). Without Au and Ag r²SCAN+rVV10's error is 32%, which would miss. The 31 on bare oxides and graphite were 18% off, which passes (rev-vdW-DF2 was 29% off, and misses). The 20 prefactors of desorption were 1.5 decades off, mostly too high, which only just passes, but is no better than guessing one value for all. The 16 free-energy barriers to a first reaction on metals were 26% off, mostly too low, which misses (rev-vdW-DF2 was 26% off, mostly too low, and misses). The 14 free-energy barriers to a layer's decomposition on metals were 51% off, mostly too high, which misses, and is no better than guessing one value for all (rev-vdW-DF2 was 50% off, and misses). The worst was four times too high, in a perfect layer that left its fragments no free site, and 3 more layers gave no value. The 10 chances that a precursor reacts at a collision were 4.2 decades off, too high in 8, which misses, and is no better than guessing one value for all (rev-vdW-DF2 was 4.0 decades off, too high in 8, and misses). About half of those references are our estimates from the dose that saturates a face, whereas the calculation is for its best site. The 12 chances that H₂ or CH₄ reacts at a collision with a metal were 1.6 decades off, too high in 12, which passes (rev-vdW-DF2 was 1.0 decades off, too high in 10, and passes). The 43 full layers' densities were 27% off, which misses. On metals the outcome was right for 42 of 43 molecules that react on heating, and 18 of 27 that leave whole, which misses. Another 5 of its slowest cases hadn't ended. No rate was checked for a precursor of Mo, Ru or Hf, on a native oxide, or for any precursor on a layer. The SiO₂ slab isn't in its lowest form. The values here count from the slab as it was prepared, unless they say otherwise.", "definitions": "Energies are electronic ones, in eV, with no zero-point term. A binding energy, a top and a reaction energy count from the surface and the molecule apart, and are negative where they lie lower. A reaction's top is its highest saddle, or what stands in for one, and its products may lie higher still. Its barrier is that top above the whole molecule's bound state, as it's given. No barrier was searched between that state and the gas or a path's start, so the desorption barrier is taken as the binding's size. A reaction's values are those of the site where its path was followed, and its product may lie lower at another. A table of the fastest reaction's rates takes each method's own fastest at each temperature. A star marks what is bound to the surface, and ·H a molecule or ligand that has taken up a hydrogen.", "rates": {"about": "Rates are by transition-state theory, from each named method's energies on r²SCAN+rVV10's structures, with a value for each temperature. The spread is the range of the methods' logarithms. rev-vdW-DF2 and optB88-vdW are close kin, so their agreement shows little. Gases are ideal, with their translation, rigid rotation, symmetry number and spin. Calculated vibrations are r²SCAN+rVV10's harmonic ones, of the whole molecule and of the surface's light atoms that it engages. A small imaginary one counts as real, and any under 50 cm⁻¹ is raised to that. Estimated vibrations come from a rule of ours, which turns a gas's rigid motions into soft vibrations and is fitted to calculated ones, so their prefactors are only typical ones. On 919 calculated states, most of them outside that fit, it misses the free energy's thermal part by 12% on average (about 13-fold in a rate at 280 °C), and by far more with bulky ligands, so it's shifted to match a like calculated state where there is one. Where H₂ meets a precursor's fragment, the estimate for a top or an added product is instead the median of the like calculated ones, which misses those by 7% on average. Every site is taken to cover 0.2 nm², to match the calculated one, to ignore its neighbours and to trap each molecule that strikes it while it's empty. Desorption follows from that by detailed balance. “At once” marks a constant over kT/h, about 10¹³ s⁻¹, where this theory fails and no spread is given. A reaction's rate is how fast an unreacted site is converted for good, if that were its only reaction. A product can fall back until its by-product leaves, or until a further step uses it up, which is assumed to take a second. Only the time that a site spends unreacted is counted, so a rate can exceed that step's. The rate includes the wait for a molecule, so it can't exceed the collisions, and methods that all reach that limit may still differ on the barrier. Tunnelling, other conformers and a weakly bound molecule's free gliding are left out, so the spread isn't the whole error. These are single steps on an ideal face, and not rates of growth.", "celsius": [150, 250, 350], "pressures_Pa": {"precursor": 10, "co-reactant": 100}}, "surfaces": {"oxidised Mo": {"is": "amorphous MoO₃ with 4.1 OH per nm² (a model of molybdenum's native oxide)", "note": "This is one patch of 1.5 nm² of one glass, whose sites differ from each other and from other patches'. It has a hollow about 5 Å deep. All of its Mo is Mo(VI), where a real native oxide has lower oxides and the metal beneath it, which can take or give electrons.", "slab's_band_edges_from_the_vacuum_eV": {"r²SCAN+rVV10": {"highest_filled": -8.36, "lowest_empty": -6.07}, "HSE06-D3(BJ)": {"highest_filled": -9.15, "lowest_empty": -5.84}}}, "SiO₂": {"is": "amorphous SiO₂ with 4.1 OH per nm²", "note": "This is one patch of 1.5 nm² of one glass, whose sites differ from each other and from other patches'. It has strained small rings, and hollows about 5 Å deep.", "slab's_band_edges_from_the_vacuum_eV": {"r²SCAN+rVV10": {"highest_filled": -8.15, "lowest_empty": -1.93}, "HSE06-D3(BJ)": {"highest_filled": -9.09, "lowest_empty": -1.75}}}}, "precursor_on_the_clean_surfaces": {"oxidised Mo": {"cell": "1.46 nm², 105 atoms before the gas, 1×1 k-points and 540 eV", "doubts": ["Some of these results are doubtful; see the notes after them."], "whole_molecule": {"held_by": "its charge, as an ion, with no bond or hydrogen bond, going by distances", "shortest_distances_Å": {"its H to the face's O": 2.3}, "bader_charge_of_the_bound_molecule_e": 0.98, "binding_energy_eV": {"r²SCAN+rVV10": -3.09, "rev-vdW-DF2": -2.58, "optB88-vdW": -3.08, "HSE06-D3(BJ)": -3.34, "spread": "0.76 eV (25%)"}, "vibrations": "calculated", "desorption": {"log10_rate_constant_per_second": {"r²SCAN+rVV10": [-17.1, -10.4, -5.9], "rev-vdW-DF2": [-11.0, -5.5, -1.7], "optB88-vdW": [-16.9, -10.2, -5.7], "HSE06-D3(BJ)": [-20.0, -12.7, -7.8], "spread": [9.0, 7.2, 6.1]}}}, "fastest_reaction_by_r²SCAN+rVV10_at_250_C": {"equation": "Mo(PhEt)₂ → Mo(PhEt)* + PhEt", "doubts": ["Some of these results are doubtful; see the notes after them."], "sort": "loss of its PhEt to the gas", "lengths_at_its_top_Å": {"Mo–C, parting": 3.83, "Mo–O, forming": 1.81}, "barrier_eV": {"r²SCAN+rVV10": 1.43, "rev-vdW-DF2": 1.15, "optB88-vdW": 1.05, "HSE06-D3(BJ)": 1.72, "spread": "0.67 eV (47%)"}, "top_eV": {"r²SCAN+rVV10": -1.66, "rev-vdW-DF2": -1.44, "optB88-vdW": -2.03, "HSE06-D3(BJ)": -1.62, "spread": "0.59 eV (36%)"}, "vibrations": "calculated and estimated", "notes_on_the_results": {"doubts": ["A constrained structure stands in for its transition state, so its rate is rough. Its final products' energy isn't known, so its rate is an upper limit."]}}, "note_on_the_rates": "They take the molecule to wait as the bound ion, whose coverage isn't known. An empty site's rate, which is an upper limit, has a log10 of 4.1 at 250 °C in r²SCAN+rVV10.", "other_reactions": [{"equation": "O–H* + Mo(PhEt)₂ → O–Mo(PhEt)(PhEt·H)*", "r²SCAN+rVV10": {"top_eV": -1.08, "reaction_energy_eV": -1.65}, "notes_on_the_results": {"doubts": ["At 250 °C its product mostly falls back.", "A path with a saddle 0.38 eV lower was passed over, for its poorer product or its other stages."]}}, {"equation": "Mo(PhEt)₂ → C₁₆H₁₉Mo* + H*, by C–H scission", "r²SCAN+rVV10": {"reaction_energy_eV": -1.03}, "notes_on_the_results": {"doubts": ["At 250 °C its product mostly falls back."]}}], "notes_on_the_results": {"doubts": ["In r²SCAN+rVV10 both the bound molecule and the face have gained spin, so an electron has probably moved between them, and the binding includes that.", "The bound molecule is an ion, with a Bader charge of +1.0 e and no bond to the face.", "D3's coefficients for Mo switch near these structures, by a step of about 0.18 eV for each such atom, so HSE06-D3(BJ)'s values are less sure.", "The program warned of the electronic state or energy of the bound molecule (changed order)."]}}, "SiO₂": {"whole_molecule": {"held_by": "no bond or hydrogen bond, going by distances", "shortest_distances_Å": {"its Mo to the face's H": 2.83}, "bader_charge_of_the_bound_molecule_e": 0.12, "binding_energy_eV": {"r²SCAN+rVV10": -1.25, "rev-vdW-DF2": -1.07, "optB88-vdW": -1.46, "HSE06-D3(BJ)": -1.32, "ωB97M-V": -1.36, "spread": "0.39 eV (31%)"}, "vibrations": "calculated", "desorption": {"log10_rate_constant_per_second": {"r²SCAN+rVV10": [5.3, 7.8, 9.5], "rev-vdW-DF2": [7.4, 9.5, 10.9], "optB88-vdW": [2.8, 5.8, 7.8], "HSE06-D3(BJ)": [4.4, 7.1, 8.9], "ωB97M-V": [4.0, 6.8, 8.6], "spread": [4.6, 3.7, 3.1]}}}, "fastest_reaction_by_r²SCAN+rVV10_at_250_C": {"equation": "O–H* + Mo(PhEt)₂ → O–Mo(PhEt)(PhEt·H)*", "doubts": ["Its top is the highest structure on the lowest way through all that DFT's search calculated, and may be no true saddle.", "Some of these results are doubtful; see the notes after them."], "sort": "addition of the face's O–H to its PhEt ligand and its Mo", "lengths_at_its_top_Å": {"O–H, parting": 2.18, "H–C, forming": 1.13, "Mo–O, forming": 3.33}, "bader_charge_of_the_gas's_atoms_at_its_end_e": 0.81, "barrier_eV": {"r²SCAN+rVV10": 1.15, "rev-vdW-DF2": 1.02, "optB88-vdW": 0.96, "HSE06-D3(BJ)": 1.23, "spread": "0.27 eV (23%)"}, "top_eV": {"r²SCAN+rVV10": -0.1, "rev-vdW-DF2": -0.05, "optB88-vdW": -0.5, "HSE06-D3(BJ)": -0.09, "spread": "0.45 eV (450%)"}, "reaction_energy_eV": {"r²SCAN+rVV10": -1.13, "rev-vdW-DF2": -1.01, "optB88-vdW": -1.49, "HSE06-D3(BJ)": -1.05, "spread": "0.48 eV (42%)"}, "vibrations": "calculated", "notes_on_the_results": {"doubts": ["An approximate top stands in for its transition state, so its rate is rough. By r²SCAN+rVV10 at 250 °C its product mostly falls back, so its rate rests on the assumed further step, and would be higher if that is quicker.", "Its reaction energy is that of a lower form of the product, to which no way was calculated."]}}, "other_reactions": [{"equation": "Mo(PhEt)₂ → Mo(PhEt)* + PhEt", "doubts": ["Some of these results are doubtful; see the notes after them."], "r²SCAN+rVV10": {"reaction_energy_with_the_by_product_in_the_gas_eV": 1.58}, "notes_on_the_results": {"doubts": ["Its top is a constrained structure, and no saddle."]}}]}}, "co_reactant_on_the_clean_surface": {"oxidised Mo": {"cell": "1.46 nm², 105 atoms before the gas, 1×1 k-points and 540 eV", "doubts": ["Some of these results are doubtful; see the notes after them."], "whole_molecule": {"held_by": "no bond or hydrogen bond, going by distances", "shortest_distances_Å": {"its H to the face's H": 2.06}, "bader_charge_of_the_bound_molecule_e": 0.01, "binding_energy_eV": {"r²SCAN+rVV10": -0.12, "rev-vdW-DF2": -0.12, "optB88-vdW": -0.14, "HSE06-D3(BJ)": -0.16, "ωB97M-V": -0.12, "spread": "0.04 eV (33%)"}, "vibrations": "calculated", "desorption": {"log10_rate_constant_per_second": {"r²SCAN+rVV10": ["at once", "at once", "at once"], "rev-vdW-DF2": ["at once", "at once", "at once"], "optB88-vdW": [12.8, 12.9, 13.0], "HSE06-D3(BJ)": [12.6, 12.7, 12.8], "ωB97M-V": ["at once", "at once", 13.1]}}}, "fastest_reaction_by_r²SCAN+rVV10_at_250_C": {"equation": "OH* + H₂ → H* + H₂O", "doubts": ["Its top is the highest structure on the lowest way through all that DFT's search calculated, and may be no true saddle.", "Some of these results are doubtful; see the notes after them."], "sort": "condensation of its H–H with the face's O–H group", "lengths_at_its_top_Å": {"H–H, parting": 1.04, "H–O, forming": 1.22, "Mo–H, forming": 2.0}, "barrier_eV": {"r²SCAN+rVV10": 1.15, "rev-vdW-DF2": 1.14, "optB88-vdW": 1.17, "HSE06-D3(BJ)": 1.1, "ωB97M-V": 1.41, "spread": "0.31 eV (27%)"}, "top_eV": {"r²SCAN+rVV10": 1.03, "rev-vdW-DF2": 1.02, "optB88-vdW": 1.03, "HSE06-D3(BJ)": 0.94, "ωB97M-V": 1.29, "spread": "0.35 eV (34%)"}, "reaction_energy_with_the_by_product_in_the_gas_eV": {"r²SCAN+rVV10": 1.98, "rev-vdW-DF2": 1.87, "optB88-vdW": 1.92, "HSE06-D3(BJ)": 1.58, "ωB97M-V": 1.69, "spread": "0.40 eV (20%)"}, "desorption_barrier_of_the_by_product_eV": {"r²SCAN+rVV10": 1.81, "rev-vdW-DF2": 1.64, "optB88-vdW": 1.67, "HSE06-D3(BJ)": 1.67, "ωB97M-V": 1.6, "spread": "0.21 eV (12%)"}, "vibrations": "calculated", "log10_prefactor_per_second_at_250_C": 10.7, "notes_on_the_results": {"doubts": ["An approximate top stands in for its transition state, so its rate is rough."]}}, "log10_rate_of_the_fastest_reaction_per_site_per_second": {"rev-vdW-DF2": [-14.7, -11.6, -8.6], "optB88-vdW": [-15.0, -12.1, -9.0], "HSE06-D3(BJ)": [-11.1, -8.8, -6.3], "ωB97M-V": [-13.1, -10.0, -7.5]}, "other_reactions": [{"equation": "H₂ → H* + H*", "doubts": ["Some of these results are doubtful; see the notes after them."], "r²SCAN+rVV10": {"top_eV": 1.52, "reaction_energy_eV": 1.02}, "notes_on_the_results": {"doubts": ["At 250 °C its product mostly falls back.", "Its reaction energy is that of a lower form of the product, to which no way was calculated."]}}], "notes_on_the_results": {"doubts": ["D3's coefficients for Mo switch near these structures, by a step of about 0.18 eV for each such atom, so HSE06-D3(BJ)'s values are less sure."]}}}, "comparison": {"about": "These are calculated steps on ideal slabs, and no forecast of whether or where a film grows, even where the methods agree. A rule that we built on such steps called 22 of 50 published cases of selective deposition rightly (44%), where always saying “no selectivity” gets 25. What follows comes from the same states as the rates above. The precursor's uptake is how often an empty site gains it for at least a second. Where the bound molecule stays that long, every collision is assumed to count, less any that a calculated saddle before that state turns back. Otherwise it's the collisions times the chance of its likeliest reaction that leaves its central atom there. It has a range where a product can fall back or carry that atom off, or where the whole molecule, if it ignored its neighbours, would fill most sites but leaves within a second, as the further step that uses that state up takes a second or no time. Where r²SCAN+rVV10 has a by-product leave within that second, its calculated exit is the further step, and gives no range.", "log10_of_the_precursor's_uptake_on_oxidised Mo_over_that_on_SiO₂": {"r²SCAN+rVV10": ["5.9 to 7.4", "5.9 to 9.7", "5.9 to 11.3"], "rev-vdW-DF2": ["6.5 to 8.9", "6.4 to 10.9", "6.3 to 12.3"], "optB88-vdW": ["0.0 to 3.2", "2.0 to 6.3", "2.6 to 8.4"], "HSE06-D3(BJ)": ["6.0 to 8.4", "6.0 to 10.5", "5.9 to 12.0"], "spread": [6.5, 4.6, 3.9]}, "at_250_C": "By r²SCAN+rVV10, on oxidised Mo the precursor binds by 3.1 eV and stays, and is assumed to be taken up at every collision, which is an upper limit, as any barrier on its way in is left out. On oxidised Mo it has no bond, and is held only as an ion (+1.0 e), so that binding probably weakens as more arrive. On SiO₂ the precursor is taken up by reacting (O–H* + Mo(PhEt)₂ → O–Mo(PhEt)(PhEt·H)*), at very roughly 10^-6 s⁻¹, or at very roughly 10^-2 s⁻¹ if that product, which can fall back, is used up at once. On SiO₂ the top is approximate, so the rate is rough. On SiO₂ that reaction may have an easier way than the one that is given, so the rate may be too low. Its calculated uptake is at least tenfold faster on oxidised Mo by all 4 methods."}, "run_times": {"about": "Measured hours of all the calculations that this pair draws on, most of which other records share. A card is a GPU.", "programs": ["dft", "dft", "PET-MAD-S 1.6.0", "dft-python", "simple-dftd3 1.7"], "r²SCAN+rVV10": {"core_hours": 2227.4, "card_hours": 1.13}, "rev-vdW-DF2": {"core_hours": 41.46}, "optB88-vdW": {"core_hours": 36.36}, "HSE06-D3(BJ)": {"core_hours": 116.43, "card_hours": 0.17}, "ωB97M-V": {"core_hours": 278.73, "card_hours": 0.32}, "searches, and other runs": {"core_hours": 414.6, "card_hours": 0.37}}}